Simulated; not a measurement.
{"material": "amorphous SiO₂/largely crystalline HfO₂ with an oxide layer of 75% V and 25% La", "family": "dipole layers between amorphous silica and largely crystalline hafnia", "design": {"dopant": "La", "codopant": "V", "share": 75}, "added_cations_1e14_per_cm2": {"La": 1.81, "V": 5.44}, "method": "Learned potentials made this structure. NEP89 quenched the two films, and PET-MAD relaxed them, and then, with every mass set to 25 u, melted the middle of the stack at 5000 K, held it at 3200 K for 4.5 ps, cooled it to 1400 K in 9 ps and then to 100 K, and relaxed it. r²SCAN at 500 eV (PAW, Γ point, dipole correction) then relaxed it for up to 12 steps, towards 0.12 eV/Å. Atoms tagged 0 stayed where the potentials put them, and those tagged 2 moved as one body. The undoped stacks' and crystalline oxides' values were calculated beforehand in the DFT code, with the same PAW files. A threshold shift is the vacuum step of a blank, which is the same stack with a layer of HfO₂, less this stack's.", "check_against_measurements": "This method missed its check: for six elements, differences between mean shifts were 0.32 V off, where 0.25 was allowed and predicting no change gives 0.44. That supports a large change's direction, and not its size. The other quantities are unchecked. No measured shift was compared for V.", "limits": "There is no silicon channel, gate metal or fixed charge, and the layer was put at the interface by hand. The potentials have no explicit long-range electrostatics. PET-MAD's energies favour large dipoles more than r²SCAN's do, so it probably exaggerates differences between layers. The slab's free faces can set its gap. The melt's height is fixed by an assumed volume for each oxide, which the added thickness mostly repeats.", "note": "This is one small glass. Its step scatters from glass to glass by 0.6 to 1.2 V, depending on the layer, so only the mean of many is a prediction. A state's shares are as the DFT code divides it among the atoms, and another division would give other shares.", "zero_of_the_shifts": "The blank only adds HfO₂ to HfO₂, which should shift nothing, yet its vacuum step lies 0.26 ± 0.05 V from that of the stack with no layer, for an unknown cause. So the zero of these shifts is unsure by about that much, and those from the blank were mostly more negative than the measured ones.", "threshold_shift_of_all_cells_V": {"mean": -0.343, "standard_error": 0.073, "cells": 127, "mean_from_the_stack_with_no_layer": -0.077}, "r2SCAN": {"vacuum_step_hafnia_less_silica_eV": 0.147, "slab_gap_eV": 0.758, "highest_filled_state_shares": {"Si": 0.0, "O": 0.95, "Hf": 0.05, "V": 0.0, "La": 0.0}, "lowest_empty_state_shares": {"Si": 0.03, "O": 0.25, "Hf": 0.0, "V": 0.72, "La": 0.0}, "threshold_shift_V": -1.413, "largest_force_left_eV_per_angstrom": 0.277, "dopants": {"La": {"effective_coordination_number": 5.56, "oxygen_bond_angstrom": 2.444, "share_of_its_oxygens_on_Si": 0.46, "share_of_its_oxygens_on_Hf": 0.31}, "V": {"effective_coordination_number": 3.88, "oxygen_bond_angstrom": 1.714, "share_of_its_oxygens_on_Si": 0.18, "share_of_its_oxygens_on_Hf": 0.5}}, "Si_O_Si_bridges": 43, "oxygens_on_one_Si": 10, "O_O_bonds": 0}, "structure_from_the_learned_potentials": {"cell_angstrom": [10.5, 10.5, 30.0], "elements": "Si O Si O O O O O O Si O O Si O O O Si O O O Si O O O Si O O O O O Si O Si Si Si Si Si Si O O O O O Si Si O O O Si O O Si O Si Si O O Si O Si O O O O Si O O O O O Si O O O O Hf O O O O Hf O O Hf O Hf Hf O O O O O Hf O Hf O Hf O Hf Hf Hf O Hf O Hf O Hf O Hf O O Hf O O Hf O Hf O O O O O O Hf Hf Hf Hf O O O O Hf O O O O O O O O O Hf O O V O O V V V O V O V O O La O O O O O O O La O O O O O", "tags": "11010110011110111000000011111010111100011100100100101001100110111001000112222112122212121111211211121212221122211211221112111221122222221111221211111111111111111111111111", "positions_angstrom": [[10.4, 5.788, 12.612], [10.446, 4.198, 12.089], [9.562, 9.841, 6.548], [3.267, 7.175, 12.103], [8.583, 8.67, 5.94], [1.611, 1.939, 12.042], [4.106, 2.17, 11.639], [3.155, 3.699, 8.103], [9.185, 4.072, 5.843], [3.408, 5.676, 11.481], [1.313, 8.83, 9.967], [8.77, 1.265, 12.687], [7.642, 8.015, 9.795], [2.905, 9.26, 7.836], [2.703, 0.585, 9.942], [3.44, 5.761, 9.892], [2.671, 9.522, 9.407], [1.441, 1.63, 7.539], [7.373, 2.01, 6.023], [2.531, 6.176, 7.553], [7.741, 3.559, 6.474], [5.068, 5.57, 7.833], [2.299, 7.861, 5.613], [6.284, 1.317, 8.294], [8.257, 3.54, 16.076], [1.254, 3.181, 9.854], [9.261, 8.276, 9.897], [4.808, 4.878, 11.912], [6.994, 9.428, 10.375], [8.574, 0.166, 7.565], [6.584, 9.589, 11.908], [7.752, 3.458, 8.13], [2.893, 1.06, 11.503], [6.876, 2.563, 9.148], [5.2, 3.348, 11.427], [7.449, 1.814, 11.903], [7.122, 0.737, 7.038], [2.515, 6.272, 5.936], [0.587, 4.054, 7.559], [3.134, 10.11, 12.293], [6.329, 0.656, 12.158], [3.911, 8.806, 10.181], [2.121, 0.061, 5.635], [1.067, 1.28, 5.97], [0.068, 8.253, 10.808], [4.037, 5.784, 5.459], [10.129, 0.573, 5.636], [1.953, 5.788, 16.257], [3.575, 5.255, 8.387], [0.416, 9.106, 7.06], [5.639, 3.352, 9.864], [7.108, 8.424, 6.639], [9.609, 10.152, 14.731], [5.492, 5.781, 6.272], [1.964, 9.177, 6.51], [7.134, 6.871, 10.789], [5.35, 8.671, 12.401], [1.657, 3.068, 8.275], [7.347, 8.009, 8.198], [1.246, 3.444, 11.455], [0.334, 6.754, 11.347], [6.373, 9.893, 6.48], [2.228, 8.468, 15.475], [2.349, 4.556, 11.901], [3.84, 8.685, 11.794], [0.985, 2.749, 5.261], [1.237, 5.369, 5.387], [7.841, 2.022, 10.35], [6.233, 7.219, 6.006], [6.572, 4.59, 5.946], [0.334, 4.105, 5.958], [4.774, 6.74, 14.369], [7.726, 6.88, 21.153], [2.413, 8.213, 22.919], [0.65, 3.28, 24.734], [4.162, 7.1, 23.205], [5.907, 5.693, 22.72], [0.594, 1.619, 21.025], [1.403, 3.366, 17.298], [7.666, 0.473, 24.671], [2.525, 5.782, 20.528], [4.158, 3.284, 24.732], [0.656, 0.471, 24.676], [4.156, 1.849, 23.207], [9.236, 2.208, 16.034], [0.662, 7.097, 23.212], [7.811, 2.835, 19.371], [7.654, 3.283, 24.73], [7.776, 1.649, 21.059], [2.058, 3.912, 19.927], [3.206, 3.361, 15.224], [3.993, 3.207, 17.658], [9.404, 4.432, 24.307], [2.811, 6.757, 18.89], [5.951, 0.238, 20.487], [2.4, 0.436, 22.722], [9.419, 0.108, 20.66], [7.418, 3.442, 17.499], [3.949, 2.834, 19.649], [2.404, 4.432, 24.307], [2.328, 0.051, 20.605], [5.906, 2.964, 22.912], [4.274, 8.108, 19.03], [4.154, 5.724, 24.673], [0.652, 1.846, 23.205], [4.168, 8.532, 24.734], [5.978, 5.9, 20.599], [0.623, 6.455, 20.983], [5.907, 4.434, 24.301], [7.661, 8.532, 24.732], [5.912, 8.216, 22.91], [9.239, 0.426, 16.811], [9.692, 3.842, 19.648], [9.405, 5.692, 22.726], [9.271, 5.736, 20.468], [2.713, 9.383, 18.288], [9.415, 9.685, 24.303], [9.415, 8.214, 22.918], [7.252, 0.752, 17.286], [4.1, 1.533, 21.158], [4.178, 7.004, 21.088], [0.666, 8.529, 24.739], [4.429, 4.547, 20.466], [8.676, 6.716, 16.812], [0.732, 2.633, 19.143], [7.657, 1.848, 23.201], [5.915, 9.682, 24.302], [5.867, 6.923, 18.964], [7.673, 9.716, 20.417], [5.909, 0.44, 22.72], [7.653, 5.725, 24.679], [7.662, 7.099, 23.206], [4.158, 0.473, 24.675], [2.403, 2.96, 22.922], [9.41, 0.439, 22.715], [2.398, 5.688, 22.724], [4.146, 9.567, 20.551], [10.396, 9.294, 12.121], [7.38, 4.476, 20.329], [8.952, 6.098, 13.164], [0.656, 5.721, 24.684], [2.413, 9.682, 24.307], [2.418, 1.421, 19.146], [9.404, 2.967, 22.913], [6.458, 9.654, 16.992], [5.856, 1.981, 19.317], [7.062, 3.391, 14.992], [2.818, 4.086, 16.616], [5.195, 6.689, 15.974], [2.297, 9.866, 16.722], [10.313, 7.475, 15.944], [1.306, 6.993, 15.325], [6.581, 3.146, 12.301], [9.246, 10.115, 13.153], [4.914, 8.171, 16.875], [8.1, 8.925, 16.863], [6.774, 6.183, 13.041], [3.308, 0.533, 16.217], [1.005, 6.233, 13.759], [9.11, 4.904, 16.105], [7.788, 9.148, 12.961], [6.938, 6.528, 15.757], [9.062, 6.504, 18.672], [5.614, 9.834, 18.561], [5.476, 2.163, 16.165], [4.427, 5.372, 16.652], [9.477, 1.243, 18.807], [0.604, 9.563, 20.483], [0.693, 10.493, 16.922], [5.851, 10.228, 15.567]]}, "structure_after_r2SCAN": {"cell_angstrom": [10.5, 10.5, 30.0], "elements": "Si O Si O O O O O O Si O O Si O O O Si O O O Si O O O Si O O O O O Si O Si Si Si Si Si Si O O O O O Si Si O O O Si O O Si O Si Si O O Si O Si O O O O Si O O O O O Si O O O O Hf O O O O Hf O O Hf O Hf Hf O O O O O Hf O Hf O Hf O Hf Hf Hf O Hf O Hf O Hf O Hf O O Hf O O Hf O Hf O O O O O O Hf Hf Hf Hf O O O O Hf O O O O O O O O O Hf O O V O O V V V O V O V O O La O O O O O O O La O O O O O", "tags": "11010110011110111000000011111010111100011100100100101001100110111001000112222112122212121111211211121212221122211211221112111221122222221111221211111111111111111111111111", "positions_angstrom": [[10.456, 5.564, 12.531], [10.507, 3.982, 12.025], [9.562, 9.841, 6.548], [3.382, 7.054, 12.119], [8.583, 8.67, 5.94], [1.738, 1.797, 12.036], [4.253, 2.028, 11.655], [3.155, 3.699, 8.103], [9.185, 4.072, 5.843], [3.499, 5.546, 11.492], [1.437, 8.604, 9.916], [8.962, 1.036, 12.584], [7.728, 7.976, 9.762], [2.905, 9.26, 7.836], [2.781, 0.447, 9.98], [3.479, 5.719, 9.903], [2.754, 9.403, 9.423], [1.441, 1.63, 7.539], [7.373, 2.01, 6.023], [2.531, 6.176, 7.553], [7.741, 3.559, 6.474], [5.068, 5.57, 7.833], [2.299, 7.861, 5.613], [6.284, 1.317, 8.294], [8.568, 2.46, 16.02], [1.285, 3.051, 9.84], [9.358, 8.159, 9.797], [4.907, 4.773, 11.895], [7.123, 9.397, 10.366], [8.574, 0.166, 7.565], [6.707, 9.488, 11.901], [7.752, 3.458, 8.13], [3.029, 0.932, 11.528], [6.939, 2.517, 9.182], [5.323, 3.24, 11.481], [7.581, 1.696, 11.976], [7.122, 0.737, 7.038], [2.515, 6.272, 5.936], [0.587, 4.054, 7.559], [3.279, 9.979, 12.307], [6.461, 0.53, 12.265], [4.015, 8.686, 10.167], [2.121, 0.061, 5.635], [1.067, 1.28, 5.97], [0.162, 8.042, 10.711], [4.037, 5.784, 5.459], [10.129, 0.573, 5.636], [2.206, 4.593, 15.798], [3.575, 5.255, 8.387], [0.416, 9.106, 7.06], [5.727, 3.306, 9.914], [7.108, 8.424, 6.639], [9.872, 9.665, 14.594], [5.492, 5.781, 6.272], [1.964, 9.177, 6.51], [7.213, 6.828, 10.732], [5.475, 8.547, 12.375], [1.657, 3.068, 8.275], [7.347, 8.009, 8.198], [1.34, 3.277, 11.44], [0.354, 6.533, 11.248], [6.373, 9.893, 6.48], [2.564, 7.409, 15.588], [2.463, 4.38, 11.84], [3.953, 8.552, 11.783], [0.985, 2.749, 5.261], [1.237, 5.369, 5.387], [7.884, 1.917, 10.378], [6.233, 7.219, 6.006], [6.572, 4.59, 5.946], [0.334, 4.105, 5.958], [4.897, 6.123, 14.296], [8.138, 5.769, 21.046], [2.837, 7.102, 22.817], [1.074, 2.168, 24.632], [4.586, 5.988, 23.103], [6.332, 4.581, 22.618], [1.024, 0.535, 20.91], [1.837, 2.346, 17.214], [8.091, -0.639, 24.568], [2.935, 4.661, 20.444], [4.582, 2.172, 24.63], [1.081, -0.641, 24.574], [4.58, 0.737, 23.105], [9.751, 1.324, 16.226], [1.086, 5.985, 23.11], [8.196, 1.744, 19.251], [8.078, 2.171, 24.628], [8.181, 0.571, 20.947], [2.469, 2.811, 19.852], [3.6, 2.155, 15.106], [4.419, 2.222, 17.529], [9.829, 3.321, 24.205], [3.196, 5.637, 18.798], [6.378, -0.846, 20.436], [2.825, -0.675, 22.62], [9.846, -0.997, 20.581], [7.652, 2.413, 17.392], [4.374, 1.746, 19.52], [2.828, 3.32, 24.205], [2.763, -1.027, 20.486], [6.33, 1.852, 22.81], [4.642, 6.993, 19.013], [4.579, 4.612, 24.571], [1.076, 0.734, 23.103], [4.593, 7.42, 24.632], [6.4, 4.807, 20.486], [1.033, 5.323, 20.866], [6.331, 3.322, 24.199], [8.086, 7.421, 24.63], [6.337, 7.105, 22.808], [9.726, -0.547, 16.792], [10.082, 2.752, 19.506], [9.829, 4.581, 22.624], [9.679, 4.624, 20.369], [3.012, 8.34, 18.467], [9.839, 8.573, 24.201], [9.84, 7.102, 22.816], [7.68, -0.213, 17.174], [4.5, 0.454, 21.045], [4.599, 5.908, 20.972], [1.091, 7.418, 24.637], [4.848, 3.456, 20.34], [8.882, 5.718, 16.768], [1.148, 1.565, 19.068], [8.082, 0.737, 23.099], [6.339, 8.57, 24.2], [6.26, 5.835, 18.82], [8.091, 8.624, 20.336], [6.334, -0.672, 22.618], [8.077, 4.613, 24.577], [8.086, 5.988, 23.104], [4.583, -0.639, 24.573], [2.827, 1.849, 22.82], [9.835, -0.672, 22.613], [2.823, 4.576, 22.622], [4.608, 8.489, 20.512], [10.531, 9.08, 12.011], [7.77, 3.363, 20.219], [9.047, 5.895, 13.156], [1.08, 4.61, 24.582], [2.838, 8.57, 24.205], [2.841, 0.366, 19.016], [9.828, 1.855, 22.811], [6.984, 8.719, 16.993], [6.256, 0.856, 19.205], [7.538, 1.95, 14.865], [3.209, 3.018, 16.438], [5.328, 5.834, 15.891], [2.728, 8.756, 16.828], [10.634, 6.393, 16.082], [1.568, 6.033, 15.292], [6.708, 3.04, 12.356], [9.414, 9.881, 13.059], [4.856, 7.136, 16.882], [8.61, 7.973, 16.849], [6.868, 6.245, 13.009], [3.753, -0.597, 16.322], [1.147, 5.883, 13.602], [9.164, 3.955, 15.896], [7.935, 8.948, 12.872], [7.097, 5.879, 15.676], [9.365, 5.388, 18.576], [6.06, 8.714, 18.474], [5.763, 1.052, 16.02], [4.669, 4.358, 16.365], [9.894, 0.14, 18.749], [1.025, 8.479, 20.45], [1.131, 9.424, 16.836], [6.224, 9.052, 15.557]]}, "run_times": ["melt and quench of 2 cells with the learned potential PET-MAD, 64 runs (170 atoms): 3,049 to 9,246 s each on 4 vCPUs (AMD EPYC).", "r²SCAN relaxation, 128 runs (170 atoms): 120 to 1,245 s each on 16 vCPUs (AMD EPYC, Intel Xeon).", "HSE06 single point, 4 runs (170 atoms): 857 to 1,393 s each on 16 vCPUs (AMD EPYC, Intel Xeon)."]}